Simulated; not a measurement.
{"formula": "TaVP", "space_group": "Pnma", "property": "orbital make-up of the electronic states", "method": {"name": "r²SCAN, with Löwdin's projections of the states", "program": "our DFT code", "known_error": "In our tests on 61 crystals, our DFT code and VASP agreed within 0.05 eV on a centre and 1 point on a share nine times in ten, but another choice of orbitals often changes a share by 10 to 60% of itself, and typically moves a centre by 0.1 eV, or by 0.3 for an early metal's d and 0.7 for a metal's p."}, "notes": ["Our DFT code projects the states on free atoms' orbitals, made orthogonal by Löwdin's method, and our own script averages over energy, so counts and shares are approximate.", "A shell's centre is the mean energy of the middle 80% of its filled states, over all its element's atoms, and its marks are the means around their 10% and 90% points. Its count includes its share of the bonds, so a formally empty shell has one too.", "Energies are from the Fermi level, and states are counted down to −17 eV. A shell may have gaps between its marks, so its centre is a mean and needn't be a level. Weight in a distant band can pull a mark far out, and the centre too.", "Densities of states are of both spins, and are converged to about 5%, except beside narrow peaks and in dips. Those at the Fermi level are averaged over about 0.1 eV, so beside a steep edge they take in its tail.", "The rest of the states lies in shells that aren't named, such as most elements' outer s, or in no orbital, as between the atoms. Most metals' empty p shells aren't projected on, so their neighbours' counts and shares take in part of that weight.", "These states are calculated without spin–orbit coupling, which would split Ta 5d."], "structure": {"cell": {"a": 6.378, "b": 3.386, "c": 7.662}, "sites": [["Ta", "4c", 0.0378, 0.25, 0.167], ["V", "4c", 0.1377, 0.25, 0.5577], ["P", "4c", 0.2615, 0.25, 0.8594]], "relaxed_in": "r²SCAN", "starting_structure": "a calculated one from the Materials Project"}, "values": {"filled_shells": {"Ta 5d": {"electrons_per_atom": 4.2, "centre_eV": -3.42, "lower_mark_eV": -8.0, "upper_mark_eV": -0.9}, "V 3d": {"electrons_per_atom": 4.1, "centre_eV": -2.42, "lower_mark_eV": -5.9, "upper_mark_eV": -0.5}, "P 3p": {"electrons_per_atom": 3.6, "centre_eV": -5.69, "lower_mark_eV": -7.5, "upper_mark_eV": -3.6}}, "states_at_the_fermi_level_per_eV_per_atom": 0.57, "mean_states_per_eV_per_atom_in_ranges_from_the_fermi_level": {"−1.5 to 0 eV": 0.41, "−0.3 to 0 eV": 0.53, "0 to 0.3 eV": 0.69, "0 to 1.5 eV": 0.82}, "shares_at_the_fermi_level_percent": {"V 3d": 56, "Ta 5d": 33, "P 3p": 4, "the rest": 7}, "states_at_the_fermi_level_per_eV_per_atom_of_its_element": {"Ta 5d": 0.56, "V 3d": 0.97, "P 3p": 0.072}}, "ground_state": {"method": "r²SCAN", "program": "our DFT code", "energy_above_hull_meV_per_atom": 0, "magnetic_order": "none"}, "notes_on_the_results": {"notes": ["Within 1.5 eV of the Fermi level the density of states, per eV and atom and averaged over about 0.1 eV, is highest (1.26) at +1.20 eV. It stays above half of that from +0.08 to +1.43 eV. Within 1.5 eV of the Fermi level it is lowest (0.30) at −1.20 eV."]}, "run_times": {"this_property": ["Our DFT code, r²SCAN single point with density of states (12 atoms, 330 k-points, 1,881-point k-mesh for the density of states): 36 s on 16 vCPUs (AMD EPYC)."]}}